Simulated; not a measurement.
{"formula": "MgNiRh2C", "space_group": "P4/mmm", "property": "plasma frequency and Fermi velocity", "method": {"name": "r²SCAN", "program": "The DFT code and BoltzTraP2 26.3.1", "known_error": "In our tests on 28 metals, its plasma frequencies missed the measured ones by 13% in the median and were mostly too high, most of all in the magnets Fe and FeSn, at 1.7 and 2.6 times the measured."}, "notes": ["BoltzTraP2 interpolated the bands from 1917 irreducible k-points. The sums over the Fermi surface are at 300 K, without spin–orbit coupling. The plasma frequency is Drude's, unscreened. All electrons are taken to have one mean free path λ, which isn't calculated. Correlations that make electrons heavier are left out."], "values": {"plasma_frequency_eV": 2.07, "rms_fermi_velocity_1e5_m_per_s": 4.27, "resistivity_times_mean_free_path_1e-16_ohm_m2": 54.9, "lowest_plasma_frequency_eV": 1.91, "highest_plasma_frequency_eV": 2.37, "resistivity_times_mean_free_path_along_best_axis_1e-16_ohm_m2": 52.5, "resistivity_times_mean_free_path_along_worst_axis_1e-16_ohm_m2": 56.2}, "structure": {"cell": {"a": 4.045, "c": 3.763}, "sites": [["Mg", "1a", 0, 0, 0], ["Ni", "1c", 0.5, 0.5, 0], ["Rh", "2e", 0, 0.5, 0.5], ["C", "1d", 0.5, 0.5, 0.5]], "relaxed_in": "r²SCAN", "starting_structure": "a calculated one from the Open Quantum Materials Database"}, "ground_state": {"method": "r²SCAN", "program": "dft", "energy_above_hull_meV_per_atom": 0, "magnetic_order": "none"}, "notes_on_the_results": {"notes": ["The plasma frequency is 1.91 eV in the ab plane and 2.37 along c, with a root mean square of 2.07. On their own k-mesh, these sums have 0.11 states per eV and atom at the Fermi level.", "The resistivity times λ is 56.2 × 10⁻¹⁶ Ω m² in the ab plane and 52.5 along c, with a harmonic mean of 54.9."]}, "run_times": {"this_property": ["r²SCAN single point with band energies, 5 runs (5 atoms, 686 k-points): from 11 s to 18 s (both of those: bands at 320 k-points) on 4 vCPUs (AMD EPYC), summing to 70 s.", "r²SCAN single point with band energies, 2 runs (5 atoms, 686 k-points): 10 s (bands at 729 k-points) and 11 s (bands at 1,917 k-points) on 16 vCPUs (AMD EPYC).", "BoltzTraP2, band interpolation and Boltzmann transport, 4 runs (5 atoms, 4 bands): from 5 s (125 irreducible k-points) to 32 s (1,917 irreducible k-points) on 4 vCPUs, summing to 49 s.", "Together these used 14 vCPU-minutes."]}}